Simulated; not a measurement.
{"formula": "Ba2MgWO6", "space_group": "Fm-3m", "property": "the optical frequencies, with the atoms that move in each", "method": {"name": "lattice dynamics at Γ, starting from the crystal as relaxed in PBE0", "program": "our DFT code", "run_in": "PBE0", "as_run": ["Our DFT code calculated the vibrations at Γ by perturbation theory in PBE0, for the relaxed crystal."], "in_general": "The harmonic frequencies at the zone centre of the primitive cell are calculated in the ground state's own method and magnetic order, for a metal or an insulator. They leave out the longitudinal shift, anharmonicity and the rest of the zone, so they can't show that a crystal is stable. Against 15 or more crystals' measurements, r²SCAN's and HSE06's highest frequency was typically 2 or 3% off, more if soft. Our DFT code gives the force constants, or VASP the forces on displaced atoms, from which our own scripts take them. The scripts impose the crystal's symmetry and the acoustic sum rule, and find the modes."}, "notes": ["Our DFT code calculated the vibrations at Γ by perturbation theory in PBE0, for the relaxed crystal."], "values": {"lowest_optical_vibration_at_Γ_in_cm⁻¹": 120, "highest_vibration_at_Γ_without_the_longitudinal_shift_in_cm⁻¹": 833}, "structure": {"cell": {"a": 8.099}, "sites": [["Ba", "8c", 0.25, 0.25, 0.25], ["Mg", "4a", 0, 0, 0], ["W", "4b", 0.5, 0.5, 0.5], ["O", "24e", 0.2628, 0, 0]], "relaxed_in": "PBE0", "starting_structure": "a measured one from the Crystallography Open Database"}, "notes_on_the_results": {"notes": ["Optical vibrations at Γ in cm⁻¹, each with the element that has the largest share of its kinetic energy: 120 (×3, 100% Ba), 133 (×3, 52% Ba), 139 (×3, 100% O), 268 (×3, 100% O), 275 (×3, 58% Mg), 329 (×3, 35% Mg), 446 (×3, 100% O), 557 (×2, 100% O), 596 (×3, 96% O), 833 (100% O). In a polar crystal these are the transverse frequencies.", "Each element's frequency in cm⁻¹, if one of its atoms moved in every primitive cell, all in step, with the other atoms held, as a root mean square over sites and directions: Ba 110, Mg 294, W 234 and O 435. The root mean square of all the frequencies at Γ, with the three acoustic ones as zero, is 360 cm⁻¹."]}, "run_times": {"this_calculation": ["Our DFT code, PBE0 DFPT Γ-point phonons with their ground state (10 atoms, 4×4×4 k-mesh): 2.8 min on 16 vCPUs (AMD EPYC)."]}}